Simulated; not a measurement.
{"formula": "Ta3MoSe2S6", "space_group": "Imm2", "property": "relaxed structure and formation energy", "method": {"name": "r²SCAN+rVV10", "program": "dft", "known_error": "On layered crystals in our tests, it missed measured formation enthalpies by 0.08 eV per atom and volumes by 1.9% on average. Its competing phases and elements may have used one too. Put on one zero, their energies agreed within 0.13 meV per atom in nine of ten, but about one magnetic run in fifty ended in another state."}, "notes": ["A learned potential took the relaxation's first steps, and DFT finished it. No distortion of lower symmetry was looked for, except any that an order of spins or orbitals brings, so the crystal may be unstable against one.", "The values with spin–orbit coupling rest on a further run, with no atom moved and the spins started along c. All the others leave it out.", "The hull is built from a list of measured and predicted phases of these elements, in the same method. Most of those were relaxed by a learned potential and then loosely by DFT, which in a few left the potential's cell as it was.", "In our tests the cohesive energies of 22 transition metals missed by 0.4 eV per atom on average, and a compound carries its elements' errors in proportion.", "The states at the Fermi level are averaged over about 0.1 eV.", "A label such as Ta1 counts that element's sites, in the structure's order.", "The formation energy is relative to bcc Ta, bcc Mo, trigonal Se and orthorhombic S₈.", "Our list of phases has no other structure of this formula, so none was compared.", "The magnetic orders were compared without spin–orbit coupling, which is strong on Ta, and can change which is lowest.", "r²SCAN+rVV10 can give a metal moments that are too large, or that the real one lacks, and can choose the wrong order."], "values": {"formation_energy_eV_per_atom": -1.096, "energy_above_hull_meV_per_atom": 0, "cohesive_energy_eV_per_atom": 5.67, "band_gap_eV": 0.0, "states_at_fermi_level_per_eV_per_atom": 0.29, "unenhanced_sommerfeld_coefficient_mJ_per_K2_per_mol_of_atoms": 0.68, "density_g_per_cm3": 6.93, "volume_Å3_per_atom": 19.76, "magnetic_order": "antiferromagnetic", "kind_of_order_is_decided_in_this_method": true, "net_moment_μB_per_formula_unit": 0.0, "formation_energy_with_spin_orbit_eV_per_atom": -1.092, "band_gap_with_spin_orbit_eV": 0.0, "states_at_fermi_level_with_spin_orbit_per_eV_per_atom": 0.31, "dimensions_of_bonding": 2, "is_polar": true, "nearest_neighbours_Å": {"Mo–S": 2.42, "Ta–S": 2.45, "Mo–Se": 2.54}, "neighbours": {"Ta1": "4 S at 2.45 Å, 2 Se at 2.59 Å, 4 Mo (2 at 3.21 and 2 at 3.44 Å) and 2 Ta at 3.33 Å [TaS₄Se₂ trigonal prism]", "Ta2": "6 S (1 at 2.46, 1 at 2.47 and 4 at 2.48 Å) and 6 Ta at 3.33 Å [TaS₆ trigonal prism]", "Mo": "2 S at 2.42 Å, 4 Se at 2.54 Å, 4 Ta (2 at 3.21 and 2 at 3.44 Å) and 2 Mo at 3.33 Å [MoS₂Se₄ trigonal prism]", "Se": "2 Mo at 2.54 Å and 1 Ta at 2.59 Å", "S1 and S2": "3 Ta at 2.46 to 2.48 Å", "S3": "1 Mo at 2.42 Å and 2 Ta at 2.45 Å"}, "lowest_mixture_of_other_formulas": [{"formula": "Ta27S50", "space_group": "P1", "share_of_atoms": 0.479, "formation_energy_eV_per_atom": -1.245, "structure_is_from": "the Materials Project"}, {"formula": "Ta4MoS10", "space_group": "Cm", "share_of_atoms": 0.215, "formation_energy_eV_per_atom": -1.167, "structure_is_from": "the Materials Project"}, {"formula": "Mo3Se4S2", "space_group": "Cmcm", "share_of_atoms": 0.207, "formation_energy_eV_per_atom": -0.834, "structure_is_from": "our own calculations"}, {"formula": "TaSe3", "space_group": "P2_1/m", "share_of_atoms": 0.1, "formation_energy_eV_per_atom": -0.762, "structure_is_from": "the Materials Project"}], "energy_above_that_mixture_meV_per_atom": -1}, "structure": {"cell": {"a": 3.326, "b": 24.745, "c": 5.762}, "sites": [["Ta", "2a", 0, 0, 0], ["Ta", "4d", 0, 0.2502, 0.0147], ["Mo", "2b", 0, 0.5, 0.0236], ["Se", "4d", 0, 0.0661, 0.3492], ["S", "4d", 0, 0.187, 0.6837], ["S", "4d", 0, 0.3128, 0.6825], ["S", "4d", 0, 0.4372, 0.3449]], "relaxed_in": "r²SCAN+rVV10", "before_relaxation": {"source": "a calculated one, made by putting other elements into a structure from the Materials Project or the Crystallography Open Database and relaxing it with the learned potential PET-OMat", "space_group": "Imm2", "cell": {"a": 3.347, "b": 27.532, "c": 5.78}, "sites": [["Ta", "2a", 0, 0, 0], ["Ta", "4d", 0, 0.25, 0.0157], ["Mo", "2b", 0, 0.5, 0.0177], ["Se", "4d", 0, 0.0602, 0.3452], ["S", "4d", 0, 0.1932, 0.6823], ["S", "4d", 0, 0.3067, 0.6821], ["S", "4d", 0, 0.4436, 0.3394]]}}, "notes_on_the_results": {"notes": ["Through its 2 Se and 4 S, Ta1 shares edges with 2 Ta and 4 Mo. Through its 6 S, Ta2 shares edges with 6 Ta. Through its 4 Se and 2 S, Mo shares edges with 4 Ta and 2 Mo.", "The strongest bonds, judged by their lengths, form layers, and the shortest contact between those is Se–S at 3.56 Å."]}, "run_times": {"relaxation_and_ground_state": ["The learned potential PET-MAD, first guess at the structure, which DFT may not use (12 atoms): 12 s on 4 vCPUs (AMD EPYC).", "r²SCAN+rVV10 single point, 16 runs: from 22 s (12 atoms, 144 k-points, spin-polarised, light settings) to 15 min (24 atoms, 96 k-points, spin-polarised, light settings) on 4 vCPUs, summing to 43 min.", "r²SCAN+rVV10 single point, 3 runs (spin-polarised, light settings): from 4 s (12 atoms, 240 k-points) to 5 s (24 atoms, 72 k-points) on one H100 GPU, summing to 13 s.", "r²SCAN+rVV10 single point, 2 runs (24 atoms, 120 k-points, spin-polarised, light settings): 53 to 89 s each on 16 vCPUs.", "r²SCAN+rVV10 relaxation, 5 runs (spin-polarised): from 5 s (12 atoms, 405 k-points, 4 steps) to 11 s (24 atoms, 324 k-points, 5 steps) on one H100 GPU, summing to 40 s.", "r²SCAN+rVV10 relaxation, 2 runs (24 atoms, 96 k-points, spin-polarised, 6 steps): 2.2 to 3.2 min each on 16 vCPUs.", "r²SCAN+rVV10 single point (24 atoms, 144 k-points, spin-polarised, light settings): 91 s on 16 vCPUs (AMD EPYC).", "r²SCAN+rVV10 single point with band energies (24 atoms, 324 k-points, bands at 138 k-points, spin-polarised): 2.5 min on 16 vCPUs (AMD EPYC).", "r²SCAN+rVV10 single point with density of states (24 atoms, 45 k-points, 360-point k-mesh for the density of states, spin-polarised): 67 s on 16 vCPUs (AMD EPYC).", "r²SCAN+rVV10+SOC single point with density of states (24 atoms, 45 k-points, 360-point k-mesh for the density of states): 72 s on one H100 GPU.", "r²SCAN+rVV10+SOC single point with density of states (24 atoms, 45 k-points, 360-point k-mesh for the density of states): 22 min on 16 vCPUs (AMD EPYC).", "r²SCAN+rVV10+SOC single point with density of states (24 atoms, 45 k-points, 360-point k-mesh for the density of states): 15 min on 32 vCPUs (AMD EPYC).", "Together these used 20 vCPU-hours and 2.1 min of an H100."]}}